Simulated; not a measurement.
{"formula": "La2PtGe3", "space_group": "Fmmm", "property": "plasma frequency and Fermi velocity", "method": {"name": "r²SCAN", "program": "The DFT code and BoltzTraP2 26.3.1", "known_error": "In our tests on 28 metals, its plasma frequencies missed the measured ones by 13% in the median and were mostly too high, most of all in the magnets Fe and FeSn, at 1.7 and 2.6 times the measured."}, "notes": ["BoltzTraP2 interpolated the bands from 320 irreducible k-points. The sums over the Fermi surface are at 300 K, without spin–orbit coupling. The plasma frequency is Drude's, unscreened. All electrons are taken to have one mean free path λ, which isn't calculated. Correlations that make electrons heavier are left out."], "values": {"plasma_frequency_eV": 2.86, "rms_fermi_velocity_1e5_m_per_s": 3.72, "resistivity_times_mean_free_path_1e-16_ohm_m2": 23.6, "lowest_plasma_frequency_eV": 2.68, "highest_plasma_frequency_eV": 2.98, "resistivity_times_mean_free_path_along_best_axis_1e-16_ohm_m2": 21.7, "resistivity_times_mean_free_path_along_worst_axis_1e-16_ohm_m2": 26.4}, "structure": {"cell": {"a": 8.565, "b": 8.814, "c": 14.794}, "sites": [["La", "8f", 0.25, 0.25, 0.25], ["La", "8h", 0, 0.2489, 0], ["Pt", "8i", 0, 0, 0.3339], ["Ge", "8i", 0, 0, 0.1683], ["Ge", "16n", 0.2484, 0, 0.4159]], "relaxed_in": "r²SCAN", "starting_structure": "a calculated one from the Alexandria database"}, "ground_state": {"method": "r²SCAN", "program": "dft", "energy_above_hull_meV_per_atom": 0, "magnetic_order": "none"}, "notes_on_the_results": {"notes": ["The plasma frequency is 2.98 eV along b, 2.92 along a and 2.68 along c, with a root mean square of 2.86. On their own k-mesh, these sums have 0.53 states per eV and atom at the Fermi level.", "The resistivity times λ is 21.7 × 10⁻¹⁶ Ω m² along a, 23.3 along b and 26.4 along c, with a harmonic mean of 23.6."]}, "run_times": {"this_property": ["r²SCAN single point with band energies, 5 runs (12 atoms, 192 k-points): from 14 s (bands at 54 k-points) to 43 s (bands at 320 k-points) on 16 vCPUs (AMD EPYC), summing to 2.4 min.", "BoltzTraP2, band interpolation and Boltzmann transport, 3 runs (12 atoms, 5 bands): from 2 s (54 irreducible k-points) to 3 s (320 irreducible k-points) on 4 vCPUs (Intel Xeon), summing to 8 s.", "Together these used 39 vCPU-minutes."]}}